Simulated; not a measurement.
{"series": "CCHCHCHCCHC* → CCHCHCHC* + CHC*, on the clean faces of conductors", "what_changes": "the face", "about": "These values are gathered from the members' own records, and the series may have further members that aren't given here. A pair of members is compared in the methods that have both. The methods disagree on it if two put it in opposite orders, each by more than any stated margin, and it's otherwise too close to tell if one is within that margin. Signs are counted likewise. A percentage is null where the mean size is within the margin. Agreement between methods doesn't show that they're right.", "quantities": [{"quantity": "the reaction's energy, in eV", "methods_and_checks": ["Plane-wave PAW DFT. rev-vdW-DF2 made the structures and vibrations, from starts that learned potentials proposed, and r²SCAN+rVV10, optB88-vdW and RPBE are single points on those structures. optB88-vdW is close kin to rev-vdW-DF2, so their agreement shows little, and RPBE has no dispersion, so it binds large fragments too weakly. A star marks what is adsorbed. Each fragment is alone in its cell on a clean face, where a film that grows is crowded and rough. Energies are electronic, with no zero-point energy unless they say so. Against 9 binding energies of H, O and small molecules on Ru, Rh and Ir, derived from measurements, the mean absolute error was 0.33 eV (29% of the mean size) in rev-vdW-DF2, 0.49 (43%) in r²SCAN+rVV10, 0.33 (29%) in optB88-vdW and 0.29 (25%) in RPBE. In rev-vdW-DF2, all of them were too strong. RPBE's error is mostly that of NH₃ and two alkanes, which it binds too weakly or not at all. In rev-vdW-DF2, 7 differences between them of over 0.2 eV (0.61 on average) were 25% off, and 100% had the right sign. So rev-vdW-DF2 missed our pass mark (0.2 eV and 25%, with differences under 50% off and 85% right in sign). Trends between faces are barely tested. No measured case had a halogen, a precursor or a large ligand, or was on Mo or a compound."], "members": [{"member": "Ir(111)", "rev-vdW-DF2": 0.33, "r²SCAN+rVV10": 0.31, "optB88-vdW": 0.27, "RPBE": 0.14}, {"member": "Ni(111)", "rev-vdW-DF2": -0.25, "r²SCAN+rVV10": -0.1, "optB88-vdW": -0.3, "RPBE": -0.55}], "agreement": {"margin": 0.05, "all methods but RPBE": {"on_each_member's_sign": {"agree": 2, "disagree": 0}, "on_each_pair's_order": {"agree": 1, "disagree": 0}}, "all methods": {"on_each_member's_sign": {"agree": 2, "disagree": 0}, "on_each_pair's_order": {"agree": 1, "disagree": 0}}, "r²SCAN+rVV10 against rev-vdW-DF2": {"on_each_member's_sign": {"agree": 2, "disagree": 0}, "on_each_pair's_order": {"agree": 1, "disagree": 0}, "mean_difference": 0.065, "mean_absolute_difference_as_percent_of_the_mean_size": 29.3, "mean_absolute_difference_in_changes_between_members_as_percent_of_their_mean_size": 29.3}, "optB88-vdW against rev-vdW-DF2": {"on_each_member's_sign": {"agree": 2, "disagree": 0}, "on_each_pair's_order": {"agree": 1, "disagree": 0}, "mean_difference": -0.055, "mean_absolute_difference_as_percent_of_the_mean_size": 19.0, "mean_absolute_difference_in_changes_between_members_as_percent_of_their_mean_size": 1.7}, "RPBE against rev-vdW-DF2": {"on_each_member's_sign": {"agree": 2, "disagree": 0}, "on_each_pair's_order": {"agree": 1, "disagree": 0}, "mean_difference": -0.245, "mean_absolute_difference_as_percent_of_the_mean_size": 84.5, "mean_absolute_difference_in_changes_between_members_as_percent_of_their_mean_size": 19.0}}}, {"quantity": "the barrier, as the rise from the reactants to the highest of them, the top and the products, in eV", "methods_and_checks": ["Plane-wave PAW DFT. rev-vdW-DF2 made the structures and vibrations, from starts that learned potentials proposed, and r²SCAN+rVV10, optB88-vdW and RPBE are single points on those structures. optB88-vdW is close kin to rev-vdW-DF2, so their agreement shows little, and RPBE has no dispersion, so it binds large fragments too weakly. A star marks what is adsorbed. Each fragment is alone in its cell on a clean face, where a film that grows is crowded and rough. Energies are electronic, with no zero-point energy unless they say so. Against 15 barriers of small molecules on Ru, Rh, Ir and NiAl, derived from measurements (three are those of functionals that match molecular beams, one of them RPBE), the mean absolute error was 0.41 eV (46% of the mean size) in rev-vdW-DF2, 0.50 (55%) in r²SCAN+rVV10, 0.35 (39%) in optB88-vdW and 0.16 (18%) in RPBE. On average rev-vdW-DF2 put the 7 from the gas 0.56 eV (77%) too low, the 5 splittings on the surface 0.29 eV (31%) too low and the 3 recombinations 0.28 eV (22%) too high. In rev-vdW-DF2, 29 differences between them of over 0.2 eV (0.87 on average) were 58% off, and 86% had the right sign. So rev-vdW-DF2 missed our pass mark (0.2 eV and 25%, with differences under 50% off and 85% right in sign). RPBE met it. Trends between faces are barely tested. No measured case had a halogen, a precursor or a large ligand, or was on Mo or a silicide."], "members": [{"member": "Ir(111)", "rev-vdW-DF2": 1.61, "r²SCAN+rVV10": 1.73, "optB88-vdW": 1.56, "RPBE": 1.52}, {"member": "Ni(111)", "rev-vdW-DF2": 0.89, "r²SCAN+rVV10": 1.02, "optB88-vdW": 0.86, "RPBE": 0.64}], "agreement": {"margin": 0.05, "all methods but RPBE": {"on_each_member's_sign": {"agree": 2, "disagree": 0}, "on_each_pair's_order": {"agree": 1, "disagree": 0}}, "all methods": {"on_each_member's_sign": {"agree": 2, "disagree": 0}, "on_each_pair's_order": {"agree": 1, "disagree": 0}}, "r²SCAN+rVV10 against rev-vdW-DF2": {"on_each_member's_sign": {"agree": 2, "disagree": 0}, "on_each_pair's_order": {"agree": 1, "disagree": 0}, "mean_difference": 0.125, "mean_absolute_difference_as_percent_of_the_mean_size": 10.0, "mean_absolute_difference_in_changes_between_members_as_percent_of_their_mean_size": 1.4}, "optB88-vdW against rev-vdW-DF2": {"on_each_member's_sign": {"agree": 2, "disagree": 0}, "on_each_pair's_order": {"agree": 1, "disagree": 0}, "mean_difference": -0.04, "mean_absolute_difference_as_percent_of_the_mean_size": 3.2, "mean_absolute_difference_in_changes_between_members_as_percent_of_their_mean_size": 2.8}, "RPBE against rev-vdW-DF2": {"on_each_member's_sign": {"agree": 2, "disagree": 0}, "on_each_pair's_order": {"agree": 1, "disagree": 0}, "mean_difference": -0.17, "mean_absolute_difference_as_percent_of_the_mean_size": 13.6, "mean_absolute_difference_in_changes_between_members_as_percent_of_their_mean_size": 22.2}}}]}